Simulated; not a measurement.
{"formula": "VMo2S4", "space_group": "C2/m", "property": "Bader charges", "method": {"name": "r²SCAN, with Bader's analysis of the density", "program": "our DFT code", "known_error": "In our tests on over 100 crystals, our DFT code's and VASP's mean charges of an element differed by 0.01 e in the median, and by about 0.3 e at most, in perchlorates, where our DFT code's match a calculation with all the electrons."}, "notes": ["Sites are numbered by element in the order of the structure's list, and are given only where an element's atoms differ by 0.05 e or more.", "A Bader charge is not an oxidation state: in a salt it's usually smaller, and in an alloy it also counts how the atoms share the space.", "Our own script averages the atoms' charges, and gives any maximum of the density on a bond between two like atoms of a non-metal or metalloid to those atoms.", "The remaining notes are on the crystal's structure and ground state.", "r²SCAN can choose the wrong magnetic order, or give one to a crystal that really has none."], "caution": "The crystal's structure or ground state is in some doubt; see the notes after the results.", "structure": {"cell": {"a": 13.026, "b": 3.256, "c": 5.961, "beta": 113.73}, "sites": [["V", "2a", 0, 0, 0], ["Mo", "4i", 0.2571, 0, 0.3154], ["S", "4i", 0.1087, 0, 0.4483], ["S", "4i", 0.3616, 0, 0.0229]], "relaxed_in": "r²SCAN", "starting_structure": "a measured one from the Crystallography Open Database"}, "values": {"mean_charges_e": {"V": 1.33, "Mo": 1.23, "S": -0.95}, "charges_of_unlike_sites_e": {"S1": -0.85, "S2": -1.04}, "mean_basin_volumes_Å3": {"V": 10.4, "Mo": 12.8, "S": 19.9}}, "ground_state": {"method": "r²SCAN", "program": "our DFT code", "energy_above_hull_meV_per_atom": 21, "magnetic_order": "antiferromagnetic"}, "notes_on_the_results": {"notes": ["The remaining notes are on the crystal's structure and ground state.", "In its magnetic order, a distortion strains the crystal by up to 0.2%, which is averaged out in the structure that is given.", "Calculated moments can open a gap as narrow as this crystal's in one that is really a metal, as r²SCAN's do in TaSe₂, though a real gap may also be wider."]}, "run_times": {"this_property": ["Our DFT code, r²SCAN single point with Bader charges (14 atoms, 210 k-points, spin-polarised): 31 s on 16 vCPUs (AMD EPYC)."]}}